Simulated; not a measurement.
{"formula": "In7Sn3", "space_group": "C2/m", "property": "relaxed structure and formation energy", "method": {"name": "r²SCAN", "program": "dft", "known_error": "On alloys and other crystals with few anions or none in our tests, it missed measured formation enthalpies by 0.05 eV per atom and volumes by 1.5% on average. Its competing phases and elements may have used one too. Put on one zero, their energies agreed within 0.13 meV per atom in nine of ten, but about one magnetic run in fifty ended in another state."}, "notes": ["DFT took every step of the relaxation. No distortion of lower symmetry was looked for, except any that an order of spins or orbitals brings, so the crystal may be unstable against one.", "The hull is built from a list of measured and predicted phases of these elements, in the same method. Most of those were relaxed by a learned potential and then loosely by DFT, which in a few left the potential's cell as it was.", "The states at the Fermi level are averaged over about 0.1 eV.", "A label such as In1 counts that element's sites, in the structure's order.", "The formation energy is relative to tetragonal In and grey Sn.", "r²SCAN puts grey tin, the reference for Sn, about 0.1 eV per atom too far below white tin, the metal (against the real difference in Mehl et al., arXiv:2010.07168). So a metal's formation energy can be about 0.1 eV too high for each Sn atom, as our fit to measured intermetallics also finds, with a wide scatter. That changes its energy above the hull only where elemental Sn is a competing phase."], "caution": "Some of these results are doubtful; see the notes after them.", "values": {"formation_energy_eV_per_atom": 0.06, "energy_above_hull_meV_per_atom": 74, "cohesive_energy_eV_per_atom": 2.6, "band_gap_eV": 0.0, "states_at_fermi_level_per_eV_per_atom": 0.41, "unenhanced_sommerfeld_coefficient_mJ_per_K2_per_mol_of_atoms": 0.98, "density_g_per_cm3": 6.87, "volume_Å3_per_atom": 28.03, "magnetic_order": "none", "formation_energy_with_spin_orbit_eV_per_atom": 0.06, "band_gap_with_spin_orbit_eV": 0.0, "states_at_fermi_level_with_spin_orbit_per_eV_per_atom": 0.42, "dimensions_of_bonding": 3, "is_polar": false, "nearest_neighbours_Å": {"In–Sn": 3.0, "In–In": 3.1}, "neighbours": {"In1": "8 In (4 at 3.15 and 4 at 3.36 Å) and 2 Sn at 3.59 Å", "In2": "4 Sn (1 at 3.11, 2 at 3.21 and 1 at 3.42 Å) and 7 In (2 at 3.15 and 5 at 3.58 to 3.70 Å)", "In3": "7 In at 3.10 to 3.71 Å and 3 Sn (2 at 3.31 and 1 at 3.50 Å)", "In4": "3 Sn (2 at 3.00 and 1 at 3.02 Å) and 6 In (3 at 3.10 to 3.15 and 3 at 3.58 to 3.71 Å)", "Sn1": "8 In (4 at 3.00, 2 at 3.11 and 2 at 3.59 Å)", "Sn2": "7 In at 3.02 to 3.50 Å and 2 Sn at 3.08 Å"}, "lowest_mixture_of_other_formulas": [{"formula": "In", "space_group": "Cmce", "share_of_atoms": 0.7, "formation_energy_eV_per_atom": -0.019, "lies_below_the_elements_reference": true, "structure_is_by_analogy": true}, {"formula": "Sn", "share_of_atoms": 0.3}], "energy_above_that_mixture_meV_per_atom": 74}, "structure": {"cell": {"a": 18.284, "b": 4.365, "c": 7.18, "beta": 101.98}, "sites": [["In", "2a", 0, 0, 0], ["In", "4i", 0.1721, 0, 0.5249], ["In", "4i", 0.3675, 0, 0.7973], ["In", "4i", 0.4323, 0, 0.232], ["Sn", "2c", 0, 0, 0.5], ["Sn", "4i", 0.2636, 0, 0.1551]], "relaxed_in": "r²SCAN", "before_relaxation": {"source": "a calculated one from the Alexandria database", "space_group": "C2/m", "cell": {"a": 16.691, "b": 5.052, "c": 6.57, "beta": 97.96}, "sites": [["In", "2a", 0, 0, 0], ["In", "4i", 0.1996, 0, 0.5974], ["In", "4i", 0.4003, 0, 0.704], ["In", "4i", 0.4006, 0, 0.2039], ["Sn", "2c", 0, 0, 0.5], ["Sn", "4i", 0.2024, 0, 0.0987]]}}, "notes_on_the_results": {"notes": ["The values with spin–orbit coupling rest on a further run, with no atom moved. All the others leave it out. The coupling's change in the states at the Fermi level is only rough, above all near a band's edge, since its tetrahedra aren't corrected for the bands' curvature.", "The crystal's relaxation moved far from the starting structure.", "Started from a learned potential's guess instead, DFT relaxes the crystal into another form, which isn't clearly lower.", "Another structure of this formula, one from Alexandria in space group C2/m too but with its atoms arranged differently, lies 16 meV per atom above the crystal.", "No moments survive from a start with parallel spins."]}, "run_times": {"relaxation_and_ground_state": ["The learned potential PET-MAD, first guess at the structure, which DFT may not use (10 atoms): 14 s on 4 vCPUs (AMD EPYC).", "r²SCAN single point, 6 runs (10 atoms): from 10 s (144 k-points, light settings) to 16 s (36 k-points, spin-polarised) on 4 vCPUs (AMD EPYC), summing to 77 s.", "r²SCAN single point, 10 runs: from 9 s (10 atoms, 144 k-points, spin-polarised, light settings) to 23 s (20 atoms, 96 k-points, spin-polarised, light settings) on 16 vCPUs (AMD EPYC), summing to 2.3 min.", "r²SCAN relaxation, 9 runs (10 atoms): from 6 s (144 k-points, 2 steps) to 48 s (162 k-points, 24 steps) on 16 vCPUs (AMD EPYC), summing to 3.5 min.", "r²SCAN single point with band energies (10 atoms, 200 k-points, bands at 254 k-points): 15 s on 16 vCPUs (AMD EPYC).", "r²SCAN single point with density of states (10 atoms, 80 k-points, 640-point k-mesh for the density of states): 12 s on 16 vCPUs (AMD EPYC).", "r²SCAN+SOC single point with density of states (10 atoms, 80 k-points, 640-point k-mesh for the density of states): 35 s on 16 vCPUs (AMD EPYC).", "Together these used 1.9 vCPU-hours."]}}